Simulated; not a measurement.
{"formula": "Ti4Fe3Pd", "space_group": "P4/mmm", "property": "electric field gradients and quadrupole couplings", "method": {"name": "r²SCAN", "program": "our DFT code", "known_error": "In our tests on 74 crystals, none a known magnet or with a U, 83 quadrupole couplings lay typically 10% from the measured ones, but small ones can be far off, and in four salts with nearly degenerate d orbitals Fe's Mössbauer splittings were mostly 1.6 to 3 times too large."}, "notes": ["The gradients are for atoms at rest. Vzz is the tensor's principal value of largest size. A coupling is the size of eQVzz/h, for the isotope's tabulated quadrupole moment Q (Stone, IAEA, INDC(NDS)-0833, 2021). A site's number counts its element's sites in the structure's order.", "The gradient at Pd is what is left of large parts that cancel. In our repeats of gradients over 0.3 × 10²¹ V/m² that passed our other checks, our DFT code's and VASP's sizes differed by over a quarter at 3 of 36 sites of Pd and 12 of 55 of Pt.", "The gradients are those of the magnetic state, whose order, uneven filling of the orbitals or slight distortion can give a site a gradient or an asymmetry that the structure's symmetry forbids. Where it makes a site's atoms differ, the largest is given. An NQR line leaves out the hyperfine field of that order, which would split it.", "The remaining notes are on the crystal's structure and ground state.", "r²SCAN puts the magnetic metals Cr, Fe and Co too low in energy beside many of their compounds, so one that has been made can seem unstable, most of all where that element is among its competing phases.", "r²SCAN can give a metal moments that are too large, or that the real one lacks, and can choose the wrong order."], "caution": "Some of these results are doubtful; see the notes after them.", "values": {"sites": {"Ti": {"Vzz_1e21_V_per_m2": -0.54, "asymmetry": 0.7, "Vzz_axis": "at right angles to c", "isotope": "49Ti", "quadrupole_coupling_size_MHz": 3.25, "highest_NQR_line_MHz": 0.659}, "Fe1": {"Vzz_1e21_V_per_m2": -0.31, "asymmetry": 0.0}, "Fe2": {"Vzz_1e21_V_per_m2": -2.14, "asymmetry": 0.0}, "Fe3": {"Vzz_1e21_V_per_m2": 2.42, "asymmetry": 0.0}, "Pd": {"Vzz_1e21_V_per_m2": 0.45, "asymmetry": 0.0, "isotope": "105Pd", "quadrupole_coupling_size_MHz": 7.25, "highest_NQR_line_MHz": 2.18}}}, "structure": {"cell": {"a": 4.29, "c": 6.108}, "sites": [["Ti", "4i", 0, 0.5, 0.2385], ["Fe", "1a", 0, 0, 0], ["Fe", "1b", 0, 0, 0.5], ["Fe", "1c", 0.5, 0.5, 0], ["Pd", "1d", 0.5, 0.5, 0.5]], "relaxed_in": "r²SCAN", "starting_structure": "a calculated one from the Alexandria database"}, "ground_state": {"method": "r²SCAN", "program": "our DFT code", "energy_above_hull_meV_per_atom": 27, "magnetic_order": "ferrimagnetic"}, "notes_on_the_results": {"notes": ["At Fe1, Fe2, Fe3 and Pd, a coarser mesh of k-points may change the gradient by up to a quarter, or by 0.04 × 10²¹ V/m² where it is small."]}, "run_times": {"this_property": ["Our DFT code, r²SCAN single point with electric field gradients, 2 runs (8 atoms, spin-polarised): 55 s (1,694 k-points) and 93 s (3,528 k-points) on 16 vCPUs (Intel Xeon)."]}}